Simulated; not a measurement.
{"formula": "MoPt2Ge3", "space_group": "Pmc2_1", "property": "plasma frequency and Fermi velocity", "method": {"name": "r²SCAN", "program": "The DFT code and BoltzTraP2 26.3.1", "known_error": "In our tests on 28 metals, its plasma frequencies missed the measured ones by 13% in the median and were mostly too high, most of all in the magnets Fe and FeSn, at 1.7 and 2.6 times the measured."}, "notes": ["BoltzTraP2 interpolated the bands from 468 irreducible k-points. The sums over the Fermi surface are at 300 K, without spin–orbit coupling. The plasma frequency is Drude's, unscreened. All electrons are taken to have one mean free path λ, which isn't calculated. Correlations that make electrons heavier are left out."], "values": {"plasma_frequency_eV": 3.4, "rms_fermi_velocity_1e5_m_per_s": 5.77, "resistivity_times_mean_free_path_1e-16_ohm_m2": 25.7, "lowest_plasma_frequency_eV": 2.46, "highest_plasma_frequency_eV": 3.96, "resistivity_times_mean_free_path_along_best_axis_1e-16_ohm_m2": 20.7, "resistivity_times_mean_free_path_along_worst_axis_1e-16_ohm_m2": 47.9}, "structure": {"cell": {"a": 3.615, "b": 9.397, "c": 5.628}, "sites": [["Mo", "2a", 0, 0.1048, 0], ["Pt", "2a", 0, 0.2104, 0.4963], ["Pt", "2b", 0.5, 0.4651, 0.5008], ["Ge", "2a", 0, 0.3787, 0.8317], ["Ge", "2b", 0.5, 0.0632, 0.6765], ["Ge", "2b", 0.5, 0.2761, 0.1872]], "relaxed_in": "r²SCAN", "starting_structure": "a calculated one from the Alexandria database"}, "ground_state": {"method": "r²SCAN", "program": "dft", "energy_above_hull_meV_per_atom": 0, "magnetic_order": "none"}, "notes_on_the_results": {"notes": ["The plasma frequency is 3.96 eV along a, 3.59 along c and 2.46 along b, with a root mean square of 3.40. On their own k-mesh, these sums have 0.21 states per eV and atom at the Fermi level.", "The resistivity times λ is 20.7 × 10⁻¹⁶ Ω m² along a, 21.0 along c and 47.9 along b, with a harmonic mean of 25.7."]}, "run_times": {"this_property": ["r²SCAN single point with band energies, 5 runs (12 atoms, 240 k-points): from 16 s (bands at 80 k-points) to 42 s (bands at 320 k-points) on 16 vCPUs (AMD EPYC), summing to 2.3 min.", "BoltzTraP2, band interpolation and Boltzmann transport, 3 runs (12 atoms, 4 bands): from 3 s (80 irreducible k-points) to 4 s (468 irreducible k-points) on 4 vCPUs (AMD EPYC), summing to 11 s.", "Together these used 38 vCPU-minutes."]}}